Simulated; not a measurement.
{"material": "amorphous SiO₂/largely crystalline HfO₂ with an oxide layer of 50% La and 50% Mo", "family": "dipole layers between amorphous silica and largely crystalline hafnia", "design": {"dopant": "La", "codopant": "Mo", "share": 50}, "added_cations_1e14_per_cm2": {"La": 3.63, "Mo": 3.63}, "method": "Learned potentials made this structure. NEP89 quenched the two films, and PET-MAD relaxed them, and then, with every mass set to 25 u, melted the middle of the stack at 5000 K, held it at 3200 K for 4.5 ps, cooled it to 1400 K in 9 ps and then to 100 K, and relaxed it. r²SCAN at 500 eV (PAW, Γ point, dipole correction) then relaxed it for up to 12 steps, towards 0.12 eV/Å. Atoms tagged 0 stayed where the potentials put them, and those tagged 2 moved as one body. The undoped stacks' and crystalline oxides' values were calculated beforehand in the DFT code, with the same PAW files. A threshold shift is the vacuum step of a blank, which is the same stack with a layer of HfO₂, less this stack's.", "check_against_measurements": "This method missed its check: for six elements, differences between mean shifts were 0.32 V off, where 0.25 was allowed and predicting no change gives 0.44. That supports a large change's direction, and not its size. The other quantities are unchecked. No measured shift was compared for Mo.", "limits": "There is no silicon channel, gate metal or fixed charge, and the layer was put at the interface by hand. The potentials have no explicit long-range electrostatics. PET-MAD's energies favour large dipoles more than r²SCAN's do, so it probably exaggerates differences between layers. The slab's free faces can set its gap. The melt's height is fixed by an assumed volume for each oxide, which the added thickness mostly repeats.", "note": "This is one small glass. Its step scatters from glass to glass by 0.6 to 1.2 V, depending on the layer, so only the mean of many is a prediction. A state's shares are as the DFT code divides it among the atoms, and another division would give other shares.", "zero_of_the_shifts": "The blank only adds HfO₂ to HfO₂, which should shift nothing, yet its vacuum step lies 0.26 ± 0.05 V from that of the stack with no layer, for an unknown cause. So the zero of these shifts is unsure by about that much, and those from the blank were mostly more negative than the measured ones.", "threshold_shift_of_all_cells_V": {"mean": -0.446, "standard_error": 0.066, "cells": 127, "mean_from_the_stack_with_no_layer": -0.179}, "r2SCAN": {"vacuum_step_hafnia_less_silica_eV": -0.904, "slab_gap_eV": 2.503, "highest_filled_state_shares": {"O": 0.95, "Si": 0.0, "Hf": 0.04, "La": 0.0, "Mo": 0.01}, "lowest_empty_state_shares": {"O": 0.38, "Si": 0.01, "Hf": 0.02, "La": 0.02, "Mo": 0.57}, "threshold_shift_V": -0.714, "largest_force_left_eV_per_angstrom": 0.08, "dopants": {"La": {"effective_coordination_number": 6.48, "oxygen_bond_angstrom": 2.495, "share_of_its_oxygens_on_Si": 0.2, "share_of_its_oxygens_on_Hf": 0.45}, "Mo": {"effective_coordination_number": 4.3, "oxygen_bond_angstrom": 1.819, "share_of_its_oxygens_on_Si": 0.22, "share_of_its_oxygens_on_Hf": 0.39}}, "Si_O_Si_bridges": 43, "oxygens_on_one_Si": 10, "O_O_bonds": 0}, "structure_from_the_learned_potentials": {"cell_angstrom": [10.5, 10.5, 31.0], "elements": "O O O O O O Si Si O Si Si O Si Si O O O Si O O O O O Si O Si O O O O O O Si O O Si Si Si O Si O O O O Si O O O Si O O Si Si Si O Si O O O Si O Si O O O Si O O O Si O O O Hf O Hf O O Hf O O O O O Hf Hf O O O O O O Hf O Hf O O O O Hf O O O O O O Hf Hf Hf Hf O O Hf O O O Hf Hf O O O Hf O O O Hf Hf Hf O Hf O O O Hf Hf O O Hf O O O O O Hf La O La O O O Mo O O O O O Mo O O La O La O O O Mo O O O Mo", "tags": "01001011010111000000111110000110010111011001010100001110001000111111111121122112221212221211211211112221111212112222212221212222212112111211211111111111111111111111111111", "positions_angstrom": [[6.141, 8.973, 7.726], [10.278, 3.217, 12.47], [9.391, 1.949, 9.486], [10.166, 5.298, 6.68], [0.888, 7.813, 10.341], [6.963, 2.756, 8.838], [8.349, 3.188, 9.563], [3.516, 9.003, 13.368], [1.742, 6.793, 5.908], [4.555, 8.591, 10.764], [8.683, 5.002, 7.286], [8.951, 0.518, 11.584], [8.694, 3.497, 12.548], [5.264, 2.269, 18.635], [5.403, 3.307, 6.881], [3.148, 7.397, 8.085], [1.824, 9.548, 8.409], [3.17, 6.574, 6.68], [3.683, 3.306, 8.858], [4.172, 9.455, 9.475], [5.904, 9.161, 11.468], [7.829, 2.517, 13.519], [9.241, 6.722, 11.358], [3.552, 3.3, 10.514], [4.697, 7.038, 10.499], [0.199, 6.823, 6.43], [8.494, 9.266, 7.002], [4.538, 7.1, 5.952], [6.724, 8.22, 5.431], [10.407, 7.964, 21.571], [3.966, 1.941, 11.357], [7.877, 6.436, 7.065], [0.592, 8.653, 8.996], [2.025, 3.664, 11.019], [10.077, 9.801, 9.479], [9.041, 0.425, 9.968], [0.074, 7.58, 11.721], [6.454, 8.77, 12.952], [7.638, 0.006, 9.24], [7.888, 6.209, 12.071], [4.835, 1.972, 14.015], [3.407, 5.007, 6.932], [8.854, 4.558, 8.86], [1.688, 4.624, 13.562], [5.357, 8.448, 6.369], [8.332, 4.998, 13.058], [4.016, 9.436, 6.711], [4.216, 1.929, 17.464], [8.147, 7.855, 6.22], [7.968, 3.675, 6.601], [6.979, 1.038, 6.893], [7.304, 10.127, 7.714], [3.676, 1.64, 12.961], [5.398, 5.626, 10.34], [7.594, 9.789, 13.425], [4.506, 4.257, 7.847], [0.11, 7.644, 7.832], [5.345, 5.358, 8.761], [10.011, 8.882, 12.468], [3.329, 9.028, 8.159], [9.567, 7.525, 5.452], [6.842, 2.643, 7.229], [8.023, 3.364, 11.11], [9.901, 0.262, 14.217], [3.339, 8.602, 11.836], [9.135, 10.148, 12.961], [4.56, 4.455, 11.072], [2.492, 8.275, 14.364], [6.895, 5.741, 10.892], [1.377, 3.438, 12.509], [1.081, 6.846, 12.724], [3.326, 0.093, 13.42], [10.408, 3.708, 25.567], [10.478, 9.451, 20.004], [8.654, 8.114, 19.731], [10.406, 10.398, 24.042], [5.156, 9.28, 23.755], [10.051, 5.382, 21.728], [5.234, 6.885, 21.453], [5.156, 6.558, 23.556], [5.157, 4.028, 23.746], [6.904, 3.709, 25.565], [3.097, 4.553, 18.009], [8.656, 9.283, 23.749], [5.363, 1.495, 21.485], [6.906, 5.147, 24.036], [10.409, 6.514, 25.507], [10.404, 1.265, 25.519], [6.883, 2.682, 21.741], [1.655, 9.278, 23.75], [10.424, 2.655, 21.858], [4.508, 2.799, 20.019], [1.655, 7.806, 25.139], [1.937, 3.091, 20.378], [3.406, 4.546, 20.06], [8.657, 4.033, 23.753], [8.884, 3.037, 19.874], [3.437, 0.658, 21.818], [1.375, 6.072, 15.816], [8.583, 6.865, 21.523], [5.164, 1.307, 23.558], [8.656, 6.561, 23.553], [3.403, 8.954, 25.569], [6.813, 0.106, 21.803], [3.465, 5.327, 21.903], [0.929, 0.762, 19.644], [7.059, 9.489, 19.98], [1.656, 2.559, 25.144], [0.065, 4.018, 20.358], [5.156, 7.807, 25.142], [2.803, 7.226, 17.981], [6.966, 5.618, 21.892], [10.408, 5.145, 24.036], [3.407, 6.512, 25.511], [1.661, 6.555, 23.553], [10.404, 8.956, 25.566], [3.406, 10.392, 24.041], [0.19, 10.242, 16.006], [6.905, 6.515, 25.51], [6.906, 8.956, 25.568], [8.657, 1.313, 23.558], [1.547, 1.36, 21.462], [1.658, 4.026, 23.749], [9.234, 8.476, 15.863], [3.407, 3.706, 25.566], [3.407, 5.144, 24.036], [8.655, 7.811, 25.138], [5.158, 2.561, 25.14], [3.409, 1.264, 25.51], [8.611, 1.733, 21.486], [1.652, 1.306, 23.561], [10.055, 6.788, 17.971], [5.099, 8.588, 19.777], [6.906, 10.398, 24.043], [1.298, 5.792, 17.876], [10.472, 0.069, 21.906], [4.653, 8.734, 17.133], [8.657, 2.56, 25.144], [6.284, 3.396, 18.116], [1.598, 5.721, 19.994], [6.911, 1.266, 25.518], [4.946, 5.838, 19.694], [7.388, 6.808, 17.316], [1.795, 7.173, 21.479], [4.406, 0.267, 15.828], [10.265, 9.438, 17.929], [1.816, 2.042, 17.875], [2.072, 0.289, 16.114], [8.664, 0.31, 19.985], [10.25, 1.447, 16.817], [8.702, 8.01, 17.48], [8.238, 3.455, 16.046], [5.099, 8.829, 13.902], [7.096, 7.291, 12.971], [3.157, 10.358, 18.551], [5.793, 4.22, 15.306], [2.126, 6.298, 14.229], [6.0, 0.956, 19.363], [0.397, 4.041, 18.286], [5.327, 5.503, 17.327], [7.536, 9.444, 17.921], [8.341, 1.792, 17.972], [6.897, 8.089, 21.492], [6.631, 1.384, 16.047], [1.834, 8.573, 19.948], [6.912, 2.888, 15.107], [2.168, 2.22, 13.193], [3.562, 7.911, 21.839], [3.797, 6.019, 14.372], [3.662, 8.719, 18.621]]}, "structure_after_r2SCAN": {"cell_angstrom": [10.5, 10.5, 31.0], "elements": "O O O O O O Si Si O Si Si O Si Si O O O Si O O O O O Si O Si O O O O O O Si O O Si Si Si O Si O O O O Si O O O Si O O Si Si Si O Si O O O Si O Si O O O Si O O O Si O O O Hf O Hf O O Hf O O O O O Hf Hf O O O O O O Hf O Hf O O O O Hf O O O O O O Hf Hf Hf Hf O O Hf O O O Hf Hf O O O Hf O O O Hf Hf Hf O Hf O O O Hf Hf O O Hf O O O O O Hf La O La O O O Mo O O O O O Mo O O La O La O O O Mo O O O Mo", "tags": "01001011010111000000111110000110010111011001010100001110001000111111111121122112221212221211211211112221111212112222212221212222212112111211211111111111111111111111111111", "positions_angstrom": [[6.141, 8.973, 7.726], [10.324, 3.376, 12.588], [9.391, 1.949, 9.486], [10.166, 5.298, 6.68], [0.895, 7.848, 10.361], [6.963, 2.756, 8.838], [8.355, 3.191, 9.57], [3.547, 9.147, 13.408], [1.742, 6.793, 5.908], [4.556, 8.634, 10.791], [8.683, 5.002, 7.286], [8.903, 0.568, 11.558], [8.715, 3.593, 12.583], [5.134, 2.936, 18.555], [5.403, 3.307, 6.881], [3.148, 7.397, 8.085], [1.824, 9.548, 8.409], [3.17, 6.574, 6.68], [3.683, 3.306, 8.858], [4.172, 9.455, 9.475], [5.925, 9.178, 11.472], [7.772, 2.655, 13.511], [9.171, 6.92, 11.342], [3.547, 3.339, 10.522], [4.631, 7.065, 10.534], [0.199, 6.823, 6.43], [8.494, 9.266, 7.002], [4.538, 7.1, 5.952], [6.724, 8.22, 5.431], [10.289, 8.647, 21.472], [3.965, 1.995, 11.383], [7.877, 6.436, 7.065], [0.592, 8.653, 8.996], [2.034, 3.734, 11.05], [10.077, 9.801, 9.479], [9.039, 0.428, 9.961], [0.041, 7.703, 11.737], [6.454, 8.827, 12.977], [7.638, 0.006, 9.24], [7.867, 6.309, 12.064], [4.886, 2.201, 14.012], [3.407, 5.007, 6.932], [8.854, 4.558, 8.86], [1.867, 4.782, 13.582], [5.357, 8.448, 6.369], [8.363, 5.115, 13.032], [4.016, 9.436, 6.711], [4.079, 2.5, 17.422], [8.147, 7.855, 6.22], [7.968, 3.675, 6.601], [6.979, 1.038, 6.893], [7.304, 10.127, 7.714], [3.716, 1.776, 13.005], [5.38, 5.675, 10.339], [7.603, 9.841, 13.429], [4.506, 4.257, 7.847], [0.11, 7.644, 7.832], [5.345, 5.358, 8.761], [10.067, 9.031, 12.499], [3.329, 9.028, 8.159], [9.567, 7.525, 5.452], [6.842, 2.643, 7.229], [8.105, 3.434, 11.114], [9.857, 0.527, 14.15], [3.358, 8.77, 11.867], [9.123, 10.265, 12.964], [4.56, 4.493, 11.069], [2.445, 8.406, 14.3], [6.875, 5.817, 10.89], [1.429, 3.576, 12.57], [0.97, 6.916, 12.772], [3.434, 0.24, 13.533], [10.253, 4.432, 25.507], [10.333, 10.105, 19.93], [8.49, 8.775, 19.68], [10.252, 11.123, 23.982], [5.002, 10.004, 23.694], [9.959, 6.091, 21.716], [5.059, 7.633, 21.367], [5.001, 7.282, 23.495], [5.002, 4.753, 23.685], [6.75, 4.433, 25.504], [2.861, 5.111, 17.931], [8.502, 10.008, 23.689], [5.222, 2.196, 21.421], [6.752, 5.871, 23.975], [10.254, 7.239, 25.447], [10.25, 1.989, 25.459], [6.718, 3.378, 21.724], [1.501, 10.003, 23.69], [10.273, 3.308, 21.806], [4.375, 3.488, 19.935], [1.501, 8.53, 25.079], [1.798, 3.741, 20.344], [3.246, 5.22, 19.956], [8.503, 4.758, 23.693], [8.673, 3.793, 19.925], [3.296, 1.352, 21.778], [0.889, 6.364, 15.689], [8.41, 7.554, 21.461], [5.009, 2.032, 23.498], [8.502, 7.285, 23.492], [3.249, 9.679, 25.509], [6.695, 0.829, 21.729], [3.28, 6.008, 21.818], [0.931, 1.325, 19.575], [6.91, 10.181, 19.891], [1.502, 3.284, 25.084], [-0.078, 4.678, 20.358], [5.001, 8.532, 25.082], [2.412, 7.815, 17.774], [6.796, 6.335, 21.798], [10.254, 5.869, 23.976], [3.252, 7.236, 25.451], [1.506, 7.28, 23.493], [10.25, 9.68, 25.506], [3.252, 11.117, 23.981], [0.051, 10.746, 16.03], [6.751, 7.239, 25.45], [6.752, 9.681, 25.508], [8.503, 2.037, 23.498], [1.41, 2.026, 21.402], [1.504, 4.751, 23.689], [9.088, 8.952, 15.879], [3.253, 4.43, 25.506], [3.253, 5.869, 23.976], [8.501, 8.535, 25.077], [5.003, 3.285, 25.08], [3.254, 1.988, 25.45], [8.435, 2.39, 21.427], [1.498, 2.03, 23.501], [9.801, 7.276, 18.035], [4.925, 9.296, 19.796], [6.752, 11.123, 23.983], [1.038, 6.336, 17.801], [10.312, 0.758, 21.836], [4.523, 8.923, 17.157], [8.502, 3.285, 25.084], [6.095, 4.104, 18.017], [1.411, 6.327, 19.904], [6.756, 1.99, 25.458], [4.602, 6.683, 19.542], [7.198, 7.313, 17.218], [1.637, 7.773, 21.423], [4.33, 0.591, 16.038], [10.137, 9.951, 17.908], [1.7, 2.641, 17.784], [1.941, 0.751, 16.067], [8.554, 0.992, 19.865], [10.116, 1.979, 16.76], [8.478, 8.522, 17.47], [8.077, 3.938, 15.813], [5.106, 8.872, 13.93], [7.059, 7.334, 13.014], [3.125, 10.784, 18.299], [5.639, 4.583, 15.121], [1.984, 6.48, 14.329], [5.897, 1.656, 19.297], [0.153, 4.537, 18.256], [5.054, 6.146, 17.041], [7.29, 9.936, 17.856], [8.293, 2.767, 17.902], [6.762, 8.81, 21.455], [6.498, 1.881, 16.168], [1.764, 9.147, 19.846], [6.719, 3.222, 14.992], [2.214, 2.354, 13.261], [3.37, 8.581, 21.825], [3.576, 6.248, 14.977], [3.452, 9.135, 18.63]]}, "run_times": ["melt and quench of 2 cells with the learned potential PET-MAD, 64 runs (170 atoms): 2,538 to 6,444 s each on 4 vCPUs (AMD EPYC, Intel Xeon).", "r²SCAN relaxation, 128 runs (170 atoms): 143 to 1,009 s each on 16 vCPUs (AMD EPYC, Intel Xeon).", "HSE06 single point, 4 runs (170 atoms): 505 to 1,265 s each on 16 vCPUs (AMD EPYC, Intel Xeon)."]}